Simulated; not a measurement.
{"formula": "CdSb", "space_group": "Pbca", "property": "the gap in a hybrid that is tuned to an exact condition in this crystal", "method": {"name": "an optimally tuned hybrid, starting from the crystal as relaxed in r²SCAN+rVV10", "program": "Our DFT code; Quantum ESPRESSO 7.5 and the patched development version 8.0dev_s227 for the tuning; Wannier90 4.0.3", "run_in": "an optimally tuned hybrid", "in_general": "It is a PBE-based variant of Wing et al.'s hybrid (arXiv:2012.03278). Exact exchange has a share 1/ε∞ at long range. At short range it is tuned until removing an electron from a valence Wannier function costs its level's depth. Elements beyond Ni bring spin–orbit coupling. On 16 simple solids' measured cells, ours missed measured gaps by 0.13 eV on average, 0.4 at worst, allowing for omitted zero-point motion. Quantum ESPRESSO gives the energies, Wannier90 the function, pydefect the images' term and our DFT code the bands. Our own scripts find the share and the function's level and spread, and take spin–orbit coupling and off-mesh edges from a simpler hybrid."}, "notes": ["The crystal as relaxed in r²SCAN+rVV10 was calculated, with no atom moved, in a hybrid based on PBE whose share of exact exchange changes smoothly with the distance between electrons, from one value to another, and is half-way at 1.3 Å. That distance, set by a range parameter of 0.2 per bohr, is held fixed. Quantum ESPRESSO and Wannier90 tuned the share, and our DFT code gave the bands.", "The share at short range was tuned on a Wannier function of the topmost isolated valence bands (2.5 per formula unit), the one whose mean level was highest in a first trial. Its centre is at Sb, and its spread is 6.00 Å²."], "caution": "Some of these results are doubtful; see the notes after them.", "values": {"band_gap_by_the_optimally_tuned_hybrid_in_eV": null, "excess_of_the_least_direct_gap_over_the_band_gap_by_the_optimally_tuned_hybrid_in_eV": null, "tuned_share_of_exact_exchange_at_short_range_in_%": 22.3, "spread_of_the_Wannier_function_that_it's_tuned_on_in_Å²": 6.0}, "structure": {"cell": {"a": 6.495, "b": 8.283, "c": 8.573}, "sites": [["Cd", "8c", 0.0457, 0.1207, 0.1334], ["Sb", "8c", 0.1398, 0.574, 0.8966]], "relaxed_in": "r²SCAN+rVV10", "starting_structure": "a measured one from the Crystallography Open Database"}, "notes_on_the_results": {"notes": ["At long range the share is 4.9%, the inverse of the electronic permittivity, which by perturbation theory in r²SCAN is 20.4, the mean of the principal values 19.5, 20.1 and 21.5.", "In exact theory, taking an electron out of the highest filled level costs just that level's depth. A solid's bands are too spread out to show whether a hybrid obeys this, so it is asked of the function. In a cell of 32 atoms, with 0.10 eV added for the hole's periodic images, taking the electron out cost within 0.01 eV of the depth at a share of 22%, and 0.04 eV less than the depth at a share of 26%. A straight line through those gives the tuned share, 22.3%. An error of a tenth in the images' term would move that by 1.1 points.", "Band gap in the tuned hybrid, without spin–orbit coupling: 0.42 eV, indirect, from a point near k = (0.43, 0, 0) to a point near k = (0.28, 0.23, 0.13). At their nearest, the two edges' k-points lie 0.25 Å⁻¹ apart. The least direct gap is 0.67 eV, at a point near k = (0.47, 0, 0). Here k is in the reciprocal axes of the conventional cell.", "The gap with the coupling isn't given. With the coupling, r²SCAN's gap is 0.33 eV, but it may be one between inverted bands, which this hybrid would misjudge. In an ordinary gap the coupling makes about the same change in r²SCAN and in the hybrid, and that couldn't be shown here."]}, "run_times": {"this_calculation": ["Our DFT code, r²SCAN DFPT permittivity and Born charges with their ground state (16 atoms, 96 k-points, 1,680-point k-mesh for the field's response in a reduced basis): 6.1 min on 32 vCPUs (AMD EPYC).", "pydefect, image-charge correction: 2 s on 4 vCPUs (AMD EPYC).", "Our DFT code, PBE-based global hybrid single point (16 atoms, 54 k-points): 71 s on 32 vCPUs (AMD EPYC).", "Our DFT code, PBE-based global hybrid single point with band energies (16 atoms, 54 k-points, bands at 8 k-points): 4.1 min on 32 vCPUs (Intel Xeon).", "Our DFT code, range-separated hybrid single point (16 atoms, 54 k-points): 77 s on 32 vCPUs (AMD EPYC).", "Our DFT code, r²SCAN+SOC single point with band energies (16 atoms, 36 k-points, with a search for the band edges over many further k-points): 27 min on 16 vCPUs (AMD EPYC)."]}}